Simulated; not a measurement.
{"formula": "CaCu2Zn4", "space_group": "I4/mmm", "property": "orbital make-up of the electronic states", "method": {"name": "r²SCAN, with Löwdin's projections of the states", "program": "our DFT code", "known_error": "In our tests on 61 crystals, our DFT code and VASP agreed within 0.05 eV on a centre and 1 point on a share nine times in ten, but another choice of orbitals often changes a share by 10 to 60% of itself, and typically moves a centre by 0.1 eV, or by 0.3 for an early metal's d and 0.7 for a metal's p."}, "notes": ["Our DFT code projects the states on free atoms' orbitals, made orthogonal by Löwdin's method, and our own script averages over energy, so counts and shares are approximate.", "A shell's centre is the mean energy of the middle 80% of its filled states, over all its element's atoms, and its marks are the means around their 10% and 90% points. Its count includes its share of the bonds, so a formally empty shell has one too.", "In our tests against measurement (in arXiv:1505.05245 and arXiv:2007.11150), r²SCAN put the d states of Zn and Cd 1.6 to 3.2 eV too high.", "Energies are from the Fermi level, and states are counted down to −12 eV, or −17 for Zn 3d. A shell may have gaps between its marks, so its centre is a mean and needn't be a level. Weight in a distant band can pull a mark far out, and the centre too.", "Densities of states are of both spins, and are converged to about 5%, except beside narrow peaks and in dips. Those at the Fermi level are averaged over about 0.1 eV, so beside a steep edge they take in its tail.", "The empty d shell of Ca is projected on for the shares, and not for the counts.", "The d shell of Ca is wide enough to take in part of the neighbours' states, so its weight at the Fermi level can be too high."], "caution": "Some of these results are doubtful; see the notes after them.", "structure": {"cell": {"a": 6.52, "c": 5.004}, "sites": [["Ca", "2a", 0, 0, 0], ["Cu", "4d", 0, 0.5, 0.25], ["Zn", "8h", 0.308, 0.308, 0]], "relaxed_in": "r²SCAN", "starting_structure": "a calculated one from the Alexandria database"}, "values": {"filled_shells": {"Cu 3d": {"electrons_per_atom": 9.8, "centre_eV": -3.03, "lower_mark_eV": -4.0, "upper_mark_eV": -2.2}, "Zn 3d": {"electrons_per_atom": 10.0, "centre_eV": -7.53, "lower_mark_eV": -7.9, "upper_mark_eV": -7.0}}, "states_at_the_fermi_level_per_eV_per_atom": 0.31, "mean_states_per_eV_per_atom_in_ranges_from_the_fermi_level": {"−1.5 to 0 eV": 0.4, "−0.3 to 0 eV": 0.36, "0 to 0.3 eV": 0.27, "0 to 1.5 eV": 0.23}, "shares_at_the_fermi_level_percent": {"Ca 3d": 23, "Cu 3d": 8, "Zn 3d": 1, "the rest": 68}, "states_at_the_fermi_level_per_eV_per_atom_of_its_element": {"Ca 3d": 0.5, "Cu 3d": 0.089, "Zn 3d": 0.006}}, "ground_state": {"method": "r²SCAN", "program": "our DFT code", "energy_above_hull_meV_per_atom": 48, "magnetic_order": "none"}, "notes_on_the_results": {"notes": ["Within 1.5 eV of the Fermi level the density of states, per eV and atom and averaged over about 0.1 eV, is highest (0.45) at −0.60 eV. Within 1.5 eV of the Fermi level it is lowest (0.19) at the upper end of that range.", "The rest of the states lies in shells that aren't named, such as most elements' outer s, or in no orbital, as between the atoms. At the Fermi level it is so large that the named shells are a poor description. Most metals' empty p shells aren't projected on, so their neighbours' counts and shares take in part of that weight."]}, "run_times": {"this_property": ["Our DFT code, r²SCAN single point with density of states, 2 runs (7 atoms, 9×9×9 k-mesh, 17×17×17 k-mesh for the density of states): 15 to 16 s each on 16 vCPUs (AMD EPYC).", "Of these, the runs added for the analysis of the shells (methods run: r²SCAN) used 4.0 vCPU-minutes.", "Of these, the runs added for the analysis of the Fermi level (methods run: r²SCAN) used 4.3 vCPU-minutes.", "A calculation may also rest on runs that weren't added for it."]}}